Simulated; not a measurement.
{"formula": "BaBiSe2F", "space_group": "P4/nmm", "property": "band gap", "method": {"name": "HSE06, without phonons or spin–orbit coupling, but for the values that name the coupling", "program": "dft", "known_error": "In our tests on 56 compounds of Tl, Pb or Bi, HSE06 without spin–orbit coupling missed the measured gap by 0.5 eV on average, and was usually too wide."}, "notes": ["HSE06's band edges were sought on its k-mesh, at points where the ground state's bands lie at or near their edges, and where its own levels pointed to a narrower gap. So a place that symmetry doesn't fix is usually taken from those bands, and is only rough.", "The change that spin–orbit coupling makes to the gap is from HSE06 made self-consistent with it.", "The gap with the coupling is the one to compare with measurement.", "In our tests on 16 gaps under 4 eV, HSE06 with the coupling was 0.2 eV narrower than measured on average, and it can be 1 eV narrower in an ionic crystal.", "Coordinates of k are in the reciprocal axes of the conventional cell.", "The remaining notes are on the crystal's structure and ground state.", "The ground state's two gaps alone don't show whether spin–orbit coupling has inverted the bands."], "caution": "Some of these results are doubtful; see the notes after them.", "structure": {"origin_choice": 2, "cell": {"a": 4.263, "c": 14.737}, "sites": [["Ba", "2c", 0.25, 0.25, 0.1048], ["Bi", "2c", 0.25, 0.25, 0.6254], ["Se", "2c", 0.25, 0.25, 0.3952], ["Se", "2c", 0.25, 0.25, 0.8023], ["F", "2a", 0.75, 0.25, 0]], "relaxed_in": "r²SCAN+rVV10", "starting_structure": "a calculated one, made by putting other elements into a structure from the Materials Project or the Crystallography Open Database and relaxing it with the learned potential PET-OMat"}, "values": {"band_gap_eV": 1.05, "gap_type": "direct", "valence_top_at": "near k = (0.46, 0, 0)", "conduction_bottom_at": "near k = (0.46, 0, 0)", "least_direct_gap_eV": 1.05, "band_gap_with_spin_orbit_eV": 0.53, "least_direct_gap_with_spin_orbit_eV": 0.53}, "ground_state": {"method": "r²SCAN+rVV10", "program": "dft", "energy_above_hull_meV_per_atom": 26, "band_gap_eV": 0.86, "band_gap_with_spin_orbit_eV": 0.4, "magnetic_order": "none"}, "notes_on_the_results": {"notes": ["In so narrow a gap the coupling may have inverted the bands, which this calculation doesn't check."]}, "run_times": {"this_property": ["HSE06 single point with band energies, 2 runs (10 atoms, bands at 3 k-points): 19 s (36 k-points) and 46 s (98 k-points) on 16 vCPUs (AMD EPYC).", "HSE06+SOC single point with band energies (10 atoms, 36 k-points, bands at 3 k-points): 2.1 min on 32 vCPUs (AMD EPYC).", "Together these used 86 vCPU-minutes."]}}